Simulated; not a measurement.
{"formula": "CdZnSeS", "space_group": "P3m1", "property": "refractive index and optical absorption", "method": {"name": "r²SCAN by independent particles, moved to HSE06's gap, without excitons, local fields, phonons or spin–orbit coupling", "program": "dft", "known_error": "In our tests on 54 crystals with direct gaps over 1.2 eV, it missed the refractive index measured below the gap by 3% on average, while Abbe numbers were about a quarter too high, and absorption near the edge was often only half the measured."}, "notes": ["The onsets share the error of HSE06's gap. In our tests on 150 semiconductors to which it gave 1 to 4 eV, HSE06 missed the measured gap by 0.3 eV on average, and was up to about 1 eV too narrow in ionic ones.", "The remaining notes are on the crystal's structure and ground state.", "The gap in r²SCAN is typically 20 to 30% too narrow, by our tests."], "caution": "Some of these results are doubtful; see the notes after them.", "values": {"refractive_index_at_long_wavelengths": 2.4, "electronic_permittivity": 5.75, "refractive_index_at_589_nm": 2.56, "refractive_index_at_589_nm_by_polarisation": {"across c": 2.51, "along c": 2.66}, "birefringence_at_long_wavelengths": 0.065, "birefringence_at_589_nm": 0.151, "abbe_number": null, "onset_of_direct_absorption_at_1_per_μm_eV": 1.73, "onset_above_band_gap_eV": 0.07, "onset_of_direct_absorption_at_10_per_μm_eV": 3.64, "direct_absorption_at_589_nm_per_μm": 2.2, "efficiency_of_an_ideal_solar_cell_0.5_μm_thick_by_direct_absorption_percent": 25.4}, "structure": {"cell": {"a": 4.041, "c": 6.775}, "sites": [["Cd", "1a", 0, 0, 0], ["Zn", "1b", "1/3", "2/3", 0.4721], ["Se", "1b", "1/3", "2/3", 0.833], ["S", "1a", 0, 0, 0.3733]], "relaxed_in": "r²SCAN", "starting_structure": "a calculated one from the Materials Project"}, "ground_state": {"method": "r²SCAN", "program": "dft", "energy_above_hull_meV_per_atom": 87, "magnetic_order": "none"}, "notes_on_the_results": {"notes": ["Every transition is moved up by 0.51 eV, which makes the least direct gap 1.66 eV, as in HSE06. That is also its band gap.", "The transition across r²SCAN's least direct gap, at Γ, is allowed: its Kane energy 2|p|²/m is 3.19 eV, as a mean over polarisations (4.8 across c and 0.00 along c). That is summed over the 2 transitions within about 0.03 eV of the lowest.", "Some polarisation reaches 1 per μm at 1.69 eV, and at 2.28 eV all of them do, a spread of 0.58 eV. By axis, it is first reached at 1.69 eV across c and 2.28 eV along c.", "Up to 9 eV, the mean ε₂, smoothed, has a peak of 9.9 at 6.4 eV.", "Light of 589 nm lies above the direct gap, so the index there is the real part of a complex one, which we haven't tested and which can change fast with the wavelength. The mean index rises by 0.0429 from 656 to 486 nm, for an Abbe number of 36.4, which doesn't count, since the crystal absorbs at or near those wavelengths.", "Sunlight (AM1.5G) offers 23.7 mA/cm² above the band gap of 1.66 eV, of which a film 500 nm thick on a mirror, with no reflection at its front, absorbs 20.4. With only the radiative loss of a perfect absorber with that gap, a film's efficiency would be 25.4%.", "Spin–orbit coupling, which is left out, narrows the least direct gap by 0.14 eV, and may move the onsets by as much."]}, "run_times": {"this_property": ["HSE06 single point (4 atoms, 196 k-points): 11 s on 16 vCPUs (AMD EPYC).", "r²SCAN single point with independent-particle optics, 2 runs (4 atoms, 196 k-points): 8 s (1 k-point for the optics, 7 empty bands) and 85 s (19 empty bands) on 4 vCPUs (AMD EPYC).", "Together these used 9.1 vCPU-minutes."]}}